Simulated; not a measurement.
{"formula": "Sb1.917Rh0.083Te3", "space_group": "R-3m", "property": "random alloy", "of": {"alloy": "(Sb1-xRhx)2Te3", "x": 0.042}, "method": {"name": "r²SCAN+rVV10 on a special quasirandom cell of 60 atoms, at 0 K and without the entropy of mixing; the gap is HSE06's without spin–orbit coupling, from that cell's highest filled level to its lowest empty one", "program": "The DFT code, and icet 4.0 for the arrangement", "known_error": "In our tests on 13 compounds of Ru, Rh or Os without moments, to which it gave under 2.3 eV, HSE06's gap was always wider than the measured one, by 0.35 eV on average."}, "notes": ["The gap is that of one small arrangement, whose outermost levels may lie on a few atoms, so it can differ in a larger cell.", "In our tests two codes' mixing energies differed by up to 1.3 meV per atom, which here would be 0.08 eV in the interaction parameter.", "Spin–orbit coupling is left out, which may narrow the gap.", "The cell holds a single Rh atom, so it shows an isolated impurity and no clusters.", "The distances are means over each shared site's 6 nearest atoms.", "The formation energy is relative to rhombohedral Sb, fcc Rh and trigonal Te."], "caution": "Some of these results are doubtful; see the notes after them.", "values": {"band_gap_eV": 0.53, "mixing_energy_meV_per_atom": 1.6, "interaction_parameter_eV_per_shared_site": 0.101, "formation_energy_eV_per_atom": -0.139, "net_spin_moment_μB_per_atom": 0.0, "density_g_per_cm3": 6.39, "volume_Å3_per_atom": 32.46, "volume_above_vegards_law_percent": 0.3, "mean_nearest_neighbour_distances_Å": {"Sb–Te": 3.08, "Rh–Te": 2.72}}, "structure": {"cell": {"a": 4.268, "c": 30.861}, "sites": [[{"Sb": 0.958, "Rh": 0.042}, "6c", 0, 0, 0.397], ["Te", "3a", 0, 0, 0], ["Te", "6c", 0, 0, 0.2153]], "relaxed_in": "r²SCAN+rVV10", "starting_structure": "one between the relaxed Sb2Te3 and Rh2Te3, both begun in the structure of Sb2Te3, which is a measured one from the Crystallography Open Database"}, "ground_state": {"method": "r²SCAN+rVV10", "program": "dft", "energy_above_hull_meV_per_atom": 8}, "notes_on_the_results": {"notes": ["By a learned potential, Rh2Te3 would distort in this structure and gain 13 meV per atom. Its energy and volume leave that out, while the alloy's cell was free to distort, so the mixing energy may be too low, and the departure from Vegard's law may be the distortion's.", "Among measured and predicted phases the hull is of another form of Sb2Te3 (R-3m), Rh3Te8 (R-3) and RhSbTe (P2_13), and lies 6 meV per atom below the end members in this structure, from which the mixing energy is taken.", "Neither end member was found to have moments, and the cell was started with parallel spins on Rh. Another cell, which was started without spin, gave a mixing energy of 1.6 meV per atom, at x = 0.0417. No other start was tried, so a lower state may exist.", "The cell ended with next to no moment.", "The structure is the supercell's average, in Sb2Te3's symmetry, and the atoms lie up to 0.42 Å from its sites. A learned potential took the relaxation's first steps, and DFT finished it."]}, "run_times": {"this_property": ["r²SCAN+rVV10 single point, 5 runs (5 atoms): from 3 s (100 k-points) to 15 s (100 k-points, spin-polarised, light settings) on 4 vCPUs (Intel Xeon), summing to 41 s.", "r²SCAN+rVV10 relaxation, 4 runs (5 atoms): from 5 s (64 k-points, 5 steps) to 18 s (121 k-points, 7 steps) on 4 vCPUs (Intel Xeon), summing to 45 s.", "r²SCAN+rVV10 relaxation (5 atoms, 338 k-points, 6 steps): 7 s on 16 vCPUs (Intel Xeon).", "r²SCAN+rVV10 single point with band energies (5 atoms, 169 k-points, bands at 88 k-points): 7 s on 16 vCPUs (Intel Xeon).", "r²SCAN+rVV10 single point with band energies, 2 runs (5 atoms, 169 k-points): 4 s (bands at 22 k-points) and 5 s (bands at 23 k-points) on 4 vCPUs.", "r²SCAN+rVV10+SOC single point with band energies (5 atoms, 100 k-points, bands at 9 k-points): 5 s on 16 vCPUs (Intel Xeon).", "r²SCAN+rVV10+SOC single point with band energies (5 atoms, 100 k-points, with a search for the band edges over many further k-points): 4 s on one H100 GPU.", "The learned potential PET-MAD, first guess at the structure, which DFT may not use (5 atoms): 12 s on 4 vCPUs (AMD EPYC).", "r²SCAN+rVV10 single point, 8 runs (5 atoms): from 6 s (100 k-points, spin-polarised) to 13 s (432 k-points, spin-polarised, light settings) on 4 vCPUs (AMD EPYC), summing to 69 s.", "r²SCAN+rVV10 single point, 6 runs: from 6 s (10 atoms, 196 k-points, spin-polarised, light settings) to 2.9 min (60 atoms, 48 k-points) on 16 vCPUs (AMD EPYC), summing to 6.1 min.", "r²SCAN+rVV10 relaxation, 6 runs: from 11 s (5 atoms, 1,024 k-points, 6 steps) to 7.5 min (60 atoms, 3×3×3 k-mesh, spin-polarised, 7 steps) on 16 vCPUs (AMD EPYC), summing to 19 min.", "r²SCAN+rVV10 relaxation, 3 runs (5 atoms): from 11 s (144 k-points, 6 steps) to 27 s (100 k-points, spin-polarised, 11 steps) on 4 vCPUs (AMD EPYC), summing to 64 s.", "r²SCAN+rVV10 single point with band energies, 4 runs: from 7 s (5 atoms, 512 k-points, bands at 276 k-points) to 7.6 min (60 atoms, 3×3×3 k-mesh, bands at 82 k-points) on 16 vCPUs (AMD EPYC), summing to 17 min.", "The learned potential PET-OMat, relaxations of the shaken end members, with the choice of their supercell (60 atoms): 75 s on 4 vCPUs (AMD EPYC).", "icet and the learned potential PET-OMat, search for a special quasirandom structure, and its relaxation to start DFT from (60 atoms): 27 s on 4 vCPUs (AMD EPYC).", "HSE06 single point with band energies, 2 runs (60 atoms, 4 k-points): 7.0 min (bands at 7 k-points) and 8.3 min (bands at 3 k-points) on 32 vCPUs.", "HSE06 single point (60 atoms, 4 k-points): 1.8 min on 32 vCPUs (AMD EPYC).", "Together these used 21 vCPU-hours and 4 s of an H100.", "Of these, the runs added for a random alloy's supercell (methods run: r²SCAN+rVV10, a learned potential, HSE06) used 21 vCPU-hours.", "A calculation may also rest on runs that weren't added for it.", "Its runs, timed or not, include those on its pure end members."]}}